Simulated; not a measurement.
{"property": "hyperfine couplings of a paramagnetic defect, as ESR and ENDOR would see them", "host": "bulk hexagonal BN", "formula": "BN", "defect": "Be on a site of B next to Si on a site of B", "symbol": "Be_B–Si_B", "charge": -1, "spin_S": "1/2", "method": "Every coupling is calculated by DFT, and not measured, in the plane-wave PAW program VASP 6.6.1 (a patched build), with the tensors as in Szász, Hornos, Marsman and Gali (Phys. Rev. B 88, 075202). Each is under its method's name: the screened hybrid HSE06; DD-PBE0, an unscreened hybrid with a share of 1/ε∞ = 0.262 of exact exchange (with ε∞ from r²SCAN in our DFT code); the meta-GGA r²SCAN; or the GGA PBEsol. With less exact exchange a trapped carrier tends to spread further. The cell has 168 sites, on the measured lattice (Wyckoff, Crystal Structures, volume 1, 1963), with the Γ point alone, a cutoff of 400 eV and the PAW files B, Be_sv, N and Si_GW. The starting structure and the spin came from an earlier search over sites, shapes and spins, in r²SCAN and HSE06 in our DFT code. HSE06 relaxed it at that spin, aiming at forces under 0.05 eV/Å. Each method was then made self-consistent at that one structure and spin, from HSE06's orbitals. The contact term includes VASP's perturbative term for the core's polarisation at B and N, which VASP finds with a GGA's potential in every method. It leaves out the frozen core's polarisation at Si. The calculation is scalar-relativistic, with no spin–orbit coupling, and so has no g shift and no orbital term. It has no vibrations either. Nuclear spins, moments and abundances are from EasySpin's table, after Stone (IAEA INDC(NDS)-0658 and 0650).", "lab_check": "For nuclei other than transition-metal guests' own, the method passed its check against 73 measured couplings of 45 centres: HSE06's median error in a coupling's size was 7%, with 65 within 30%. DD-PBE0's was 7%, r²SCAN's 10% and PBEsol's 19%. HSE06's median error in 16 measured quadrupole couplings' sizes was 8%, and 58 of 71 centres had the point group of their source's model. Signs weren't checked, and many of the measured values were read from abstracts or from others' tables. Another 8 measured centres have no finished calculation.", "known_error": "In tests in HSE06 on a few centres, the largest coupling of the atom with the most spin changed by up to 7% in a cell twice as large (5 centres, in SiC, AlN, Si₃N₄ and HfO₂), by up to 3% with a higher cutoff and finer grids (9 centres), and by under 1% when relaxed further (10). In the first two of those tests, weaker couplings changed by up to 11% and 6%. All of those were at the Γ point. For five more centres in smaller cells of InGaZnO₄, In₂O₃ and ZnO, three of them at a mean-value point, the higher cutoff and finer grids changed none by over 4%. In narrower gaps the spin reaches further, and the errors are larger: for Se⁺ in Si, in PBEsol, 512 sites on a mesh changed the nearest Si's coupling by about 20%, and a weaker one by over a factor of two. Each PAW file was tested on a few small radicals or free ions, against all-electron X2C in PySCF in the same functional, with the coupling's operator by our own code. Each isotope below has VASP's error in a for the worst test with s-like spin, and for the worst with pure p or d spin, whose a comes from polarisation alone, where there was such a test. Those errors are percentages of the all-electron HSE06 value, and a positive one lies on the side away from zero. With p or d spin, much of r²SCAN's and PBEsol's difference from HSE06 in a is this error in the core's treatment, so b and the atoms' spins compare the functionals more fairly. The field gradients weren't tested in that way. Quadrupole couplings of B, Zn, Ga, Ge and In may be somewhat off. Searching 61 defects again, with three times the random moves, found a lower state at 7 of their 183 stable charges (4%).", "definitions": "Couplings are for H = S·A·I, with the state's whole spin S, and include the sign of the isotope's magnetic moment. The isotropic part a is the contact term. The axial part b is half of the dipolar principal value of largest size, so an axial tensor has a + 2b along its axis and a − b across it. At g = 2, 28.0 MHz splits a line by 1 mT. Vzz is the electric field gradient's principal value of largest size, and η is |Vxx − Vyy|/|Vzz|. In the methods other than HSE06, b and Vzz are from the principal values whose axes lie nearest to HSE06's. An atom's spin is the net spin, in electrons, of all the space that is nearer to it than to any other atom, so a vacancy's is shared among its neighbours. The parts by angular momentum are those within its PAW sphere, which misses much of a diffuse orbital and can take in some of a neighbour's. Places are in Å from the defect's middle. They and the axes are in the Cartesian frame of the primitive cell below. A small v is a vacancy.", "notes": ["In the search this charge was never the lowest, at any Fermi level in the gap, so it would be seen only out of equilibrium, as after light or irradiation.", "The quadrupole coupling of Be may be somewhat too large, through its PAW file.", "In r²SCAN the a of Be is a little rough. "], "structure_in_HSE06": {"in_words": "One Be lies 0.36 Å from a 3-fold site of B, with 3 N at 1.54 to 1.58 Å. One Si lies 0.44 Å from a 3-fold site of B, with 3 N at 1.66 to 1.70 Å. Those two atoms are 2.51 Å apart.", "atoms_as_element_x_y_z_spin": ["Be 0.62 1.03 -0.37 0.00", "Si -0.62 -1.03 0.37 0.57", "N 0.60 2.56 -0.17 0.00", "N -0.78 0.34 -0.56 0.09", "N 1.94 0.20 -0.15 0.00", "N 0.73 -1.97 -0.07 0.06", "N -2.02 -1.96 0.10 0.05"]}, "spin_on_all_atoms_by_element": {"HSE06": {"B": 0.12, "Be": 0.0, "N": 0.31, "Si": 0.57}, "DD-PBE0": {"B": 0.11, "Be": 0.0, "N": 0.32, "Si": 0.57}, "r²SCAN": {"B": 0.12, "Be": 0.0, "N": 0.32, "Si": 0.56}, "PBEsol": {"B": 0.15, "Be": 0.01, "N": 0.32, "Si": 0.53}}, "isotopes": {"²⁹Si": {"I": "1/2", "γ/2π_MHz/T": -8.465, "natural_abundance_percent": 4.6832, "tests_on_radicals": {"with s-like spin": {"all_electron_a_in_HSE06_MHz": -416, "VASP's_error_percent": {"HSE06": 1, "r²SCAN": -5, "PBEsol": 2}}, "with pure p spin": {"all_electron_a_in_HSE06_MHz": -145, "VASP's_error_percent": {"HSE06": 3, "r²SCAN": -15, "PBEsol": 8}}, "VASP's_error_in_b_in_HSE06_percent": -1}}, "⁹Be": {"I": "3/2", "γ/2π_MHz/T": -5.983, "Q_barn": 0.0529, "natural_abundance_percent": 100.0, "tests_on_radicals": {"with s-like spin": {"all_electron_a_in_HSE06_MHz": -180, "VASP's_error_percent": {"HSE06": 0, "r²SCAN": -8, "PBEsol": 1}}, "VASP's_error_in_b_in_HSE06_percent": -4}}, "¹⁴N": {"I": "1", "γ/2π_MHz/T": 3.078, "Q_barn": 0.02044, "natural_abundance_percent": 99.632, "tests_on_radicals": {"with s-like spin": {"all_electron_a_in_HSE06_MHz": 127, "VASP's_error_percent": {"HSE06": 2, "r²SCAN": 13, "PBEsol": 5}}, "with pure p spin": {"all_electron_a_in_HSE06_MHz": 26.2, "VASP's_error_percent": {"HSE06": 6, "r²SCAN": 67, "PBEsol": 22}}, "VASP's_error_in_b_in_HSE06_percent": 3}}, "¹¹B": {"I": "3/2", "γ/2π_MHz/T": 13.663, "Q_barn": 0.04059, "natural_abundance_percent": 80.1, "tests_on_radicals": {"with s-like spin": {"all_electron_a_in_HSE06_MHz": 375, "VASP's_error_percent": {"HSE06": 1, "r²SCAN": 2, "PBEsol": 4}}, "with pure p spin": {"all_electron_a_in_HSE06_MHz": -22.0, "VASP's_error_percent": {"HSE06": 99, "r²SCAN": -81, "PBEsol": 5}}, "VASP's_error_in_b_in_HSE06_percent": 2}}}, "about_the_shells": "No symmetry was imposed on the runs. The approximate point group has those of the crystal's operations that keep the nearby atoms within 0.07 Å (0.2 Å in a flexible network, if its bonds match), and the main spins and their couplings within 15%, in HSE06 or on a mesh if one was run. Spins and tensors are averaged over it, since the supercell and its k-point often have less symmetry than the defect. Where they split like nuclei by more than that, the group found is too low. A shell is the nuclei of one element that lie about as far from the defect's middle and whose principal values match within about 5% of the largest, by symmetry or by chance. Its values are their mean, and its place, neighbours and axis are those of one of them. Only the defect's own atoms, those with the most spin and the most strongly coupled are given, and none that lies nearly as close to the defect's image in the next cell. The values are for one frozen structure, whose spin can be gathered on fewer atoms than ESR finds. A real centre that hops or tunnels between like distortions shows their average, and one on another of the host's sites may differ.", "approximate_point_group": "C1", "shells": [{"nucleus": "²⁹Si", "count": 1, "role": "the defect's own and the one with the most spin in HSE06", "place_Å": "-0.62 -1.03 0.37", "neighbours": "3 N at 1.66 to 1.70 Å", "spin_on_each_atom": {"HSE06": 0.566, "DD-PBE0": 0.566, "r²SCAN": 0.564, "PBEsol": 0.529}, "spin_in_its_sphere_in_HSE06": {"s": 0.076, "p": 0.164, "d": 0.018}, "isotropic_a_MHz": {"HSE06": -686, "DD-PBE0": -688, "r²SCAN": -713, "PBEsol": -642}, "axial_b_MHz": {"HSE06": -57.9, "DD-PBE0": -58.1, "r²SCAN": -57.4, "PBEsol": -53.2}, "principal_values_in_HSE06_MHz": [-802, -629, -628], "axis_of_b_in_HSE06": "0.08 0.21 0.97"}, {"nucleus": "⁹Be", "count": 1, "role": "the defect's own", "place_Å": "0.62 1.03 -0.37", "from_the_nearest_atom_with_the_most_spin_Å": 2.51, "neighbours": "3 N at 1.54 to 1.58 Å", "spin_on_each_atom": {"HSE06": 0.004, "DD-PBE0": 0.004, "r²SCAN": 0.003, "PBEsol": 0.005}, "spin_in_its_sphere_in_HSE06": {"p": -0.001}, "isotropic_a_MHz": {"HSE06": 0.36, "DD-PBE0": 0.35, "r²SCAN": 0.37, "PBEsol": 0.22}, "axial_b_MHz": {"HSE06": -0.43, "DD-PBE0": -0.43, "r²SCAN": -0.42, "PBEsol": -0.41}, "principal_values_in_HSE06_MHz": [0.95, 0.62, -0.5], "axis_of_b_in_HSE06": "0.61 0.66 -0.44", "quadrupole_coupling_eQVzz/h_MHz": {"HSE06": 2.41, "DD-PBE0": 2.41, "r²SCAN": 2.32, "PBEsol": 2.36}, "η_in_HSE06": 0.12}, {"nucleus": "¹⁴N", "count": 1, "place_Å": "-2.02 -1.96 0.10", "from_the_nearest_atom_with_the_most_spin_Å": 1.7, "neighbours": "2 B at 1.42 to 1.43 Å and 1 Si at 1.70 Å", "spin_on_each_atom": {"HSE06": 0.052, "DD-PBE0": 0.052, "r²SCAN": 0.051, "PBEsol": 0.051}, "spin_in_its_sphere_in_HSE06": {"s": 0.007, "p": 0.03}, "isotropic_a_MHz": {"HSE06": 20.5, "DD-PBE0": 20.6, "r²SCAN": 22.4, "PBEsol": 19.4}, "core's_part_of_a_in_HSE06_MHz": -2.09, "axial_b_MHz": {"HSE06": 2.65, "DD-PBE0": 2.67, "r²SCAN": 2.72, "PBEsol": 2.48}, "principal_values_in_HSE06_MHz": [25.8, 18.0, 17.7], "axis_of_b_in_HSE06": "0.53 0.43 0.73", "quadrupole_coupling_eQVzz/h_MHz": {"HSE06": -1.1, "DD-PBE0": -1.1, "r²SCAN": -1.14, "PBEsol": -1.07}, "η_in_HSE06": 0.03}, {"nucleus": "¹⁴N", "count": 1, "place_Å": "0.73 -1.97 -0.07", "from_the_nearest_atom_with_the_most_spin_Å": 1.7, "neighbours": "2 B at 1.41 to 1.44 Å and 1 Si at 1.70 Å", "spin_on_each_atom": {"HSE06": 0.056, "DD-PBE0": 0.057, "r²SCAN": 0.056, "PBEsol": 0.055}, "spin_in_its_sphere_in_HSE06": {"s": 0.007, "p": 0.033}, "isotropic_a_MHz": {"HSE06": 19.3, "DD-PBE0": 19.4, "r²SCAN": 21.2, "PBEsol": 18.1}, "core's_part_of_a_in_HSE06_MHz": -2.35, "axial_b_MHz": {"HSE06": 2.93, "DD-PBE0": 2.95, "r²SCAN": 3.01, "PBEsol": 2.7}, "principal_values_in_HSE06_MHz": [25.2, 16.5, 16.3], "axis_of_b_in_HSE06": "-0.47 0.43 0.77", "quadrupole_coupling_eQVzz/h_MHz": {"HSE06": -0.95, "DD-PBE0": -0.96, "r²SCAN": -0.97, "PBEsol": -0.92}, "η_in_HSE06": 0.23}, {"nucleus": "¹⁴N", "count": 1, "place_Å": "-0.78 0.34 -0.56", "from_the_nearest_atom_with_the_most_spin_Å": 1.66, "neighbours": "1 B at 1.40 Å, 1 Be at 1.57 Å and 1 Si at 1.66 Å", "spin_on_each_atom": {"HSE06": 0.095, "DD-PBE0": 0.095, "r²SCAN": 0.096, "PBEsol": 0.091}, "spin_in_its_sphere_in_HSE06": {"s": 0.005, "p": 0.064}, "isotropic_a_MHz": {"HSE06": 12.0, "DD-PBE0": 12.1, "r²SCAN": 14.7, "PBEsol": 10.9}, "core's_part_of_a_in_HSE06_MHz": -5.01, "axial_b_MHz": {"HSE06": 5.37, "DD-PBE0": 5.39, "r²SCAN": 5.56, "PBEsol": 4.96}, "principal_values_in_HSE06_MHz": [22.7, 6.82, 6.4], "axis_of_b_in_HSE06": "0.14 -0.17 0.97", "quadrupole_coupling_eQVzz/h_MHz": {"HSE06": -2.0, "DD-PBE0": -2.01, "r²SCAN": -2.07, "PBEsol": -1.97}, "η_in_HSE06": 0.74}, {"nucleus": "¹⁴N", "count": 1, "place_Å": "-0.66 -1.24 3.53", "from_the_nearest_atom_with_the_most_spin_Å": 3.17, "neighbours": "3 B at 1.44 to 1.45 Å", "spin_on_each_atom": {"HSE06": 0.064, "DD-PBE0": 0.065, "r²SCAN": 0.065, "PBEsol": 0.062}, "spin_in_its_sphere_in_HSE06": {"s": 0.005, "p": 0.029}, "isotropic_a_MHz": {"HSE06": 13.1, "DD-PBE0": 13.1, "r²SCAN": 15.1, "PBEsol": 12.7}, "core's_part_of_a_in_HSE06_MHz": -2.18, "axial_b_MHz": {"HSE06": 2.58, "DD-PBE0": 2.61, "r²SCAN": 2.76, "PBEsol": 2.37}, "principal_values_in_HSE06_MHz": [18.2, 10.5, 10.5], "axis_of_b_in_HSE06": "-0.02 -0.10 0.99", "quadrupole_coupling_eQVzz/h_MHz": {"HSE06": -0.2, "DD-PBE0": -0.22, "r²SCAN": -0.16, "PBEsol": 0.08}, "η_in_HSE06": 0.06}, {"nucleus": "¹¹B", "count": 1, "place_Å": "-1.96 1.03 -0.27", "from_the_nearest_atom_with_the_most_spin_Å": 2.54, "neighbours": "3 N at 1.40 to 1.47 Å", "spin_on_each_atom": {"HSE06": 0.012, "DD-PBE0": 0.012, "r²SCAN": 0.011, "PBEsol": 0.015}, "spin_in_its_sphere_in_HSE06": {"p": 0.005}, "isotropic_a_MHz": {"HSE06": -1.28, "DD-PBE0": -1.26, "r²SCAN": -0.76, "PBEsol": -0.9}, "core's_part_of_a_in_HSE06_MHz": -1.0, "axial_b_MHz": {"HSE06": 1.25, "DD-PBE0": 1.24, "r²SCAN": 1.23, "PBEsol": 1.34}, "principal_values_in_HSE06_MHz": [-3.39, -1.66, 1.21], "axis_of_b_in_HSE06": "0.52 -0.51 0.69", "quadrupole_coupling_eQVzz/h_MHz": {"HSE06": 3.74, "DD-PBE0": 3.76, "r²SCAN": 3.79, "PBEsol": 3.48}, "η_in_HSE06": 0.24}, {"nucleus": "¹⁴N", "count": 1, "place_Å": "0.59 0.94 3.36", "from_the_nearest_atom_with_the_most_spin_Å": 3.78, "neighbours": "3 B at 1.44 to 1.45 Å", "spin_on_each_atom": {"HSE06": 0.011, "DD-PBE0": 0.011, "r²SCAN": 0.011, "PBEsol": 0.011}, "spin_in_its_sphere_in_HSE06": {"s": 0.001, "p": 0.004}, "isotropic_a_MHz": {"HSE06": 2.41, "DD-PBE0": 2.42, "r²SCAN": 2.73, "PBEsol": 2.64}, "core's_part_of_a_in_HSE06_MHz": -0.24, "axial_b_MHz": {"HSE06": 0.41, "DD-PBE0": 0.41, "r²SCAN": 0.47, "PBEsol": 0.38}, "principal_values_in_HSE06_MHz": [3.23, 2.03, 1.97], "axis_of_b_in_HSE06": "0.34 0.45 0.83", "quadrupole_coupling_eQVzz/h_MHz": {"HSE06": -0.12, "DD-PBE0": -0.14, "r²SCAN": -0.06, "PBEsol": 0.12}, "η_in_HSE06": 0.18}], "agreement_between_methods": {"about": "Each is against HSE06. The overlap is 1 − Σ|s − s′|/Σ(|s| + |s′|) over all atoms, and is 1 where their spins are the same. The counts and the mean are over the shells above that have a principal value of 5 MHz or more in HSE06, and the mean is of the changes' sizes, in the principal value whose axis lies nearest to that of HSE06's largest. DD-PBE0 has nearly HSE06's share of exact exchange in this host, so their agreement is little test.", "DD-PBE0": {"overlap_of_the_atoms'_spins": 1.0, "shells_with_the_same_sign_of_a": "5 of 5", "same_strongest_shell": true, "mean_change_in_the_largest_principal_value_percent": 0}, "r²SCAN": {"overlap_of_the_atoms'_spins": 0.99, "shells_with_the_same_sign_of_a": "5 of 5", "same_strongest_shell": true, "mean_change_in_the_largest_principal_value_percent": 9}, "PBEsol": {"overlap_of_the_atoms'_spins": 0.95, "shells_with_the_same_sign_of_a": "5 of 5", "same_strongest_shell": true, "mean_change_in_the_largest_principal_value_percent": 6}}, "host_crystal": {"space_group": "P6_3/mmc", "primitive_cell_Å": ["2.5040 0.0000 0.0000", "-1.2520 2.1685 0.0000", "0.0000 0.0000 6.6610"], "supercell_matrix": [[-2, 3, -1], [-2, 3, 1], [5, 3, -1]], "nearest_image_Å": 12.8}, "run_times": ["a rough start in PBEsol or PBEsol+U, an HSE06 relaxation, and the couplings in HSE06 and then in the three other methods, in VASP (168 atoms): 5,755 s on 16 vCPUs (AMD EPYC)."]}